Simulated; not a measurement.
{"material": "I4₁md NbAs(001) on P4₁32 Nb₃Al₂C(100)", "family": "joints between two conductors", "design": {"substrate": "Nb3Al2C", "film": "NbAs", "fit": 1}, "method": "One abrupt interface between two stoichiometric slabs in vacuum, at 0 K, with the film strained to the substrate. Indices are on the axes of each space group's standard setting. Each crystal was relaxed beforehand in r²SCAN+rVV10 in VASP. The learned potential PET-MAD ranked its faces and endings, and with D3 chose the arrangement, and but for magnetic metals and some other magnets set the film's thinning and inner displacements and each slab's far face, which DFT holds as they are. On earlier builds of our DFT code (PAW, 480 eV, dipole correction), r²SCAN+rVV10 first relaxed up to 6 Å on each side of the interface, and the same atoms of each slab alone, for up to three pairs of endings. The reported pair is the one that then had the highest work of separation less the cost of its two cuts, which is the potential's less what the bare slabs gain in DFT. The (001) of NbAs is cut with its metal outermost. Wherever its bare slab's outer plane isn't yet wholly of As, the method starts that slab again with its outer bilayer slid and turned over, so that each Nb lies over an atom of As in the next bilayer, and each As over one of Nb. The film is then joined to the substrate again. PET-MAD, with D3, tries 48 placings of the two relaxed slabs as rigid bodies, and r²SCAN+rVV10 relaxes the best. That cell ends 0.26 J/m² above the first, so the first is reported. In the reported joined cell, NbAs's outer plane is still wholly of Nb. The other bare slab is the search's own, and may not be its lowest.", "check_against_measurements": {"summary": "The works were compared with published values for 30 pairs. The 6 pairs of solid elements, whose values rest on estimated surface energies, were 0.27 J/m² off (root mean square), but the 24 of a metal on a carbide, nitride or boride, mostly measured as liquid drops and then raised by 28% (the median by which the solid metals' calculated surface energies exceed their liquids' measured surface tensions), were 1.3 J/m² too high on average, and their differences hardly beat predicting none (1.15 against 1.26 J/m²). The work functions of 41 faces, nearly all of elements, were 0.31 eV off, and 0.11 eV too low on average. Works between other compounds, and the distance, are unchecked. About a fifth of the library was added after this comparison: most of its magnets, ordered alloys and semimetals, every crystal of over 24 atoms, and those with Pr, Nd or a noble gas.", "properties": {"work of separation": {"bar": "missed, with an error in a change of 1.18 J/m², against a bar of 0.45 and 1.44 for predicting no change", "least_change_taken_as_resolved": "1.45 J/m²"}, "contact potential": {"bar": "missed, with an error in a change of 0.41 eV, against a bar of 0.30 and 0.82 for predicting no change", "least_change_taken_as_resolved": "0.45 eV"}}}, "warnings": ["Nothing tests how far the two crystals would react in time, or whether this interface could be grown. Other faces, endings or oxygen contents can give very different values."], "caution": "Some of these results are doubtful; see the notes after them.", "substrate": {"formula": "Nb3Al2C", "space_group": "P4_132", "lattice_lengths_A": [7.081, 7.081, 7.081], "face": "(100)", "cells_in_the_ending": 1, "outer_planes_before_relaxing": "NbAl, NbC at 0.6 Å, NbAl at 1.0 Å, NbAl at 1.9 Å", "on_the_relaxed_bare_face": "each element's outermost atom lies at a depth of 0.0 Å for Nb, 0.1 Å for Al and 0.5 Å for C", "bare_work_function_eV": 3.97}, "film": {"formula": "NbAs", "space_group": "I4_1md", "lattice_lengths_A": [3.454, 3.454, 11.718], "face": "(001)", "cells_in_the_ending": 1, "outer_planes_before_relaxing": "Nb, As at 1.0 Å, Nb at 2.9 Å", "on_the_relaxed_bare_face": "each element's outermost atom lies at a depth of 0.0 Å for As and 0.9 Å for Nb", "note": "The lattice lengths are the unstrained crystal's, and the bare levels the strained film's.", "bare_work_function_eV": 4.46}, "fit": "4 cells of NbAs(001) on 1 of Nb₃Al₂C(100), with [010] along [010], in 50.1 Å² and 74 atoms; the film is strained by +2.5% and +2.5% in the plane and −2.2% along its normal", "values": {"work_of_separation_J_per_m2": 2.57, "shortest_distance_across_A": 2.08, "contact_potential_eV": 0.49}, "standard_errors": {"work_of_separation_J_per_m2": 0.01, "shortest_distance_across_A": 0.05, "contact_potential_eV": 0.04}, "definitions": {"work_of_separation_J_per_m2": "The energy to part the interface into two relaxed slabs, with the film still strained.", "shortest_distance_across_A": "The shortest distance between an atom of the substrate and one of the film.", "contact_potential_eV": "The film's work function less the substrate's, on the bare faces that join.", "standard_errors": "Rough allowances for tied endings, a field in a slab, charge in r²SCAN's bands or a semimetal's gap on the k-mesh. They aren't statistical, and leave out the method's own error."}, "search": ["the learned potential PET-MAD, with D3's dispersion, relaxed 48 placings of 3 pairs of endings, and has a work of separation of 4.23 J/m² for this one, against its own bare slabs", "Nb₃Al₂C ends, before relaxing and in one cell of its face, in NbAl, NbC at 0.6 Å, NbAl at 1.0 Å, NbAl at 1.9 Å", "NbAs ends, before relaxing and in one cell of its face, in Nb, As at 1.0 Å, Nb at 2.9 Å"], "other_endings": ["ranked 0.02 J/m² behind, before the first pair was started again, was the pair with Nb₃Al₂C ending in NbC, NbAl at 0.5 Å, NbAl at 1.3 Å, NbC at 1.8 Å", "ranked 0.34 J/m² behind, before the first pair was started again, was the pair with Nb₃Al₂C ending in NbAl, NbAl at 0.9 Å, NbC at 1.4 Å, NbAl at 1.9 Å", "only the first pair of endings was started again, so the others' values aren't given", "another pair of endings tied with the first, in that ranking or in the potential's alone"], "bonding": "shortest distance across 2.08 Å (Nb–C, the film's atom first); contacts within 1.17 times their covalent radii and 0.7 Å of both atoms' shortest: Nb–C 2.0 per nm² at 2.08 Å, Nb–Nb 8.0 per nm² at 2.61–3.29 Å, Nb–Al 8.0 per nm² at 2.67–3.02 Å, As–Nb 4.0 per nm² at 2.70–3.10 Å", "structure": {"cell_A": [[7.081, 0.0, 0.0], [0.0, 7.081, 0.0], [0.0, 0.0, 35.84]], "symbols": "Nb Al Nb C Al Nb Nb Al Nb C Al Nb Nb Al Nb C Al Nb Nb Al Nb C Al Nb Nb Al Nb C Al Nb Nb Al Nb C Al Nb Nb Al Nb C Al Nb As Nb As Nb As Nb As Nb As Nb As Nb As Nb As Nb As Nb As Nb As Nb As Nb As Nb As Nb As Nb As Nb", "substrate_atoms": 42, "positions_from_the_learned_potential_A": [[3.41, 2.7, 6.64], [5.87, 1.23, 6.74], [1.45, 0.4, 7.32], [4.4, 4.33, 7.14], [0.62, 3.1, 7.39], [6.03, 5.55, 7.64], [2.67, 5.02, 8.28], [4.02, 0.5, 8.45], [5.0, 3.2, 8.93], [0.83, 6.15, 8.78], [2.27, 2.28, 9.26], [6.77, 0.87, 9.45], [0.31, 4.46, 10.03], [4.8, 5.82, 10.22], [2.07, 6.78, 10.61], [6.23, 2.65, 10.64], [3.03, 4.06, 11.01], [4.43, 1.46, 11.22], [0.89, 2.09, 11.83], [6.58, 6.58, 12.01], [5.63, 3.86, 12.39], [2.66, 0.89, 12.39], [1.27, 4.81, 12.78], [3.86, 6.21, 12.95], [3.22, 2.66, 13.57], [5.83, 1.27, 13.79], [1.46, 0.32, 14.17], [4.42, 4.45, 14.13], [0.52, 3.04, 14.58], [6.22, 5.62, 14.74], [2.65, 5.0, 15.34], [4.05, 0.48, 15.52], [5.03, 3.24, 15.85], [0.87, 6.16, 15.93], [2.3, 2.26, 16.33], [6.78, 0.88, 16.55], [0.26, 4.45, 17.23], [4.89, 5.87, 17.38], [2.07, 6.86, 17.59], [6.09, 2.78, 17.69], [3.1, 4.11, 17.9], [4.48, 1.43, 18.12], [1.37, 2.52, 29.2], [3.14, 0.75, 28.3], [3.14, 2.52, 26.32], [1.38, 0.75, 25.38], [3.14, 0.75, 23.44], [1.36, 2.53, 22.53], [1.28, 4.36, 20.54], [6.74, 2.49, 19.65], [1.37, 6.06, 29.2], [3.14, 4.29, 28.3], [3.14, 6.06, 26.32], [1.38, 4.29, 25.38], [3.14, 4.3, 23.44], [1.36, 6.07, 22.52], [1.35, 0.67, 20.53], [6.65, 6.12, 19.57], [4.91, 2.52, 29.2], [6.68, 0.75, 28.3], [6.69, 2.52, 26.32], [4.92, 0.75, 25.38], [6.69, 0.75, 23.44], [4.93, 2.53, 22.56], [5.03, 4.25, 20.59], [3.07, 2.52, 20.04], [4.91, 6.06, 29.2], [6.68, 4.29, 28.3], [6.69, 6.06, 26.32], [4.92, 4.29, 25.38], [6.69, 4.3, 23.45], [4.92, 6.06, 22.53], [4.97, 0.79, 20.65], [3.26, 6.04, 19.88]], "relaxed_positions_A": [[3.41, 2.7, 6.64], [5.87, 1.23, 6.74], [1.45, 0.4, 7.32], [4.4, 4.33, 7.14], [0.62, 3.1, 7.39], [6.03, 5.55, 7.64], [2.67, 5.02, 8.28], [4.02, 0.5, 8.45], [5.0, 3.2, 8.93], [0.83, 6.15, 8.78], [2.27, 2.28, 9.26], [6.77, 0.87, 9.45], [0.31, 4.46, 10.03], [4.8, 5.82, 10.22], [2.07, 6.78, 10.61], [6.23, 2.65, 10.64], [3.03, 4.06, 11.01], [4.43, 1.46, 11.22], [0.89, 2.09, 11.83], [6.58, 6.58, 12.01], [5.63, 3.86, 12.39], [2.66, 0.89, 12.39], [1.27, 4.81, 12.78], [3.87, 6.21, 12.95], [3.23, 2.67, 13.59], [5.85, 1.28, 13.79], [1.47, 0.32, 14.19], [4.42, 4.46, 14.13], [0.53, 3.05, 14.59], [6.22, 5.63, 14.76], [2.68, 5.02, 15.35], [4.06, 0.5, 15.5], [5.05, 3.24, 15.85], [0.88, 6.16, 15.96], [2.31, 2.27, 16.35], [6.77, 0.87, 16.55], [0.3, 4.45, 17.29], [4.88, 5.87, 17.37], [2.03, 6.89, 17.66], [6.1, 2.75, 17.68], [3.12, 4.1, 17.89], [4.47, 1.42, 18.12], [1.34, 2.5, 29.3], [3.11, 0.73, 28.4], [3.11, 2.5, 26.42], [1.34, 0.73, 25.48], [3.11, 0.73, 23.53], [1.33, 2.51, 22.61], [1.24, 4.31, 20.6], [6.71, 2.46, 19.66], [1.34, 6.04, 29.3], [3.11, 4.27, 28.4], [3.11, 6.04, 26.42], [1.34, 4.27, 25.48], [3.1, 4.28, 23.54], [1.32, 6.04, 22.58], [1.33, 0.65, 20.56], [6.6, 6.1, 19.62], [4.88, 2.5, 29.3], [6.65, 0.73, 28.4], [6.65, 2.5, 26.42], [4.88, 0.73, 25.48], [6.66, 0.73, 23.54], [4.9, 2.52, 22.63], [4.99, 4.23, 20.65], [3.05, 2.5, 20.03], [4.88, 6.04, 29.3], [6.65, 4.27, 28.4], [6.65, 6.04, 26.42], [4.88, 4.27, 25.48], [6.66, 4.28, 23.55], [4.9, 6.02, 22.61], [4.95, 0.77, 20.7], [3.22, 5.98, 19.89]], "largest_force_eV_per_A": 0.035}, "notes_on_the_results": {"warnings": ["Alone, the slab of NbAs has rearranged, moving an atom of Nb by 2.1 Å. Its bare levels are that slab's, and the work is measured against it.", "The new slab is one more start, and not a search of the face's reconstructions, and the second joined cell is one more placing. A lower joined cell would have a higher work, and could have another line-up and dipole. The comparison with measurements had each search's own bare slabs and joined cell, so it doesn't test a work that is found this way.", "The pairs of endings were ranked before this one was started again, and another could come first if it were too. The standard errors don't allow for that."]}, "run_times": ["structure search with the learned potential PET-MAD and D3 (74 atoms): 190 s on 16 vCPUs (AMD EPYC).", "r²SCAN+rVV10 relaxation of a slab in our DFT code, 7 runs (32 to 74 atoms): 31 to 119 s each on 16 vCPUs (AMD EPYC, Intel Xeon).", "r²SCAN+rVV10 single point of a slab in our DFT code, 7 runs (32 to 74 atoms): 32 to 181 s each on 16 vCPUs (AMD EPYC, Intel Xeon).", "r²SCAN+rVV10 single point of a slab in our DFT code, 2 runs (74 atoms): 113 to 270 s each on 16 vCPUs (AMD EPYC, Intel Xeon).", "r²SCAN+rVV10 single point of a slab in our DFT code, 3 runs (32 to 42 atoms): 40 to 55 s each on 8 vCPUs (AMD EPYC).", "r²SCAN+rVV10 relaxation of a slab in our DFT code, 2 runs (32 to 74 atoms): 33 to 180 s each on 8 vCPUs (AMD EPYC).", "search of a film's placings with the learned potential PET-MAD and D3 (74 atoms): 45 s on 16 vCPUs (Intel Xeon)."]}